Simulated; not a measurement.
{"formula": "ZnMoO4", "space_group": "P2/c", "property": "Seebeck coefficient against doping and temperature", "of": {"carriers": "electrons"}, "method": {"name": "Boltzmann equation at a constant relaxation time, on r²SCAN's bands with spin–orbit coupling", "program": "The DFT code and BoltzTraP2 26.3.1"}, "notes": ["BoltzTraP2 interpolated the bands from 366 k-points that symmetry leaves distinct, and misses further points near the edges by about 1 meV.", "Each mass is that of one parabolic band with as many electrons and the same conductivity or Seebeck coefficient.", "The values without an axis are for grains of all orientations side by side. In so low a symmetry the axes are the conductivity's principal ones, which are found anew at each doping and temperature.", "While one sign of carrier conducts, the coefficient depends on how the relaxation time changes with energy, and not on its length. The second set of values has scattering in proportion to the density of states, which in doped crystals missed measurements by more, nearly always falling short, and sometimes had the wrong sign.", "The highest power factor is sought among the dopings of 10¹⁷ to 10²¹ per cm³ that give the coefficient the carriers' own sign, and leave the Fermi level within 0.5 eV of the gap.", "Doping only moves the Fermi level in the static crystal's bands, which is crude at 10²¹ per cm³. Phonon drag and polarons are left out, and whether the crystal can be so doped or so heated isn't calculated.", "The remaining notes are on the crystal's structure and ground state.", "The gap in r²SCAN is typically 20 to 30% too narrow, by our tests."], "caution": "Some of these results are doubtful; see the notes after them.", "values": {"net_doping_per_cm3": [1e+18, 1e+19, 1e+20, 1e+21], "seebeck_coefficient_microvolt_per_K": {"300 K": [-530, -334, -154, -50], "600 K": [-632, -434, -243, -96], "900 K": [-695, -497, -302, -134]}, "seebeck_coefficient_with_scattering_by_density_of_states_microvolt_per_K": {"300 K": [-470, -275, -103, -12], "600 K": [-562, -365, -176, -32], "900 K": [-619, -421, -227, -59]}, "seebeck_coefficient_by_axis_microvolt_per_K": {"best conducting": {"300 K": [-532, -336, -156, -49], "600 K": [-632, -435, -244, -93], "900 K": [-692, -494, -299, -126]}, "second": {"300 K": [-532, -335, -156, -49], "600 K": [-632, -434, -243, -94], "900 K": [-693, -495, -301, -137]}, "third": {"300 K": [-522, -326, -146, -54], "600 K": [-629, -431, -242, -109], "900 K": [-705, -508, -314, -147]}}, "conductivity_over_relaxation_time_1e18_per_ohm_m_s": {"300 K": [0.021, 0.21, 2.0, 15], "600 K": [0.018, 0.18, 1.8, 14], "900 K": [0.015, 0.15, 1.5, 12]}, "conductivity_over_relaxation_time_by_axis_1e18_per_ohm_m_s": {"best conducting": {"300 K": [0.03, 0.3, 2.9, 22], "600 K": [0.027, 0.26, 2.6, 20], "900 K": [0.022, 0.22, 2.2, 17]}, "second": {"300 K": [0.021, 0.2, 2.0, 15], "600 K": [0.018, 0.18, 1.7, 14], "900 K": [0.015, 0.15, 1.5, 12]}, "third": {"300 K": [0.012, 0.12, 1.1, 7.6], "600 K": [0.01, 0.1, 0.96, 7.5], "900 K": [0.0087, 0.087, 0.84, 7.0]}}, "fermi_level_above_the_conduction_band_bottom_eV": {"300 K": [-0.09, -0.03, 0.04, 0.22], "600 K": [-0.25, -0.13, 0.0, 0.2], "900 K": [-0.44, -0.26, -0.07, 0.16]}, "conductivity_mass_in_electron_masses": {"300 K": [1.3, 1.3, 1.4, 1.9], "600 K": [1.5, 1.6, 1.6, 2.0], "900 K": [1.8, 1.8, 1.9, 2.3]}, "seebeck_mass_in_electron_masses": {"300 K": [1.3, 1.3, 1.4, 1.7], "600 K": [1.5, 1.5, 1.5, 1.7], "900 K": [1.6, 1.6, 1.6, 1.7]}, "highest_power_factor_over_relaxation_time_1e10_W_per_m_K2_s": {"300 K": 4.8, "600 K": 14, "900 K": 22}, "doping_at_that_power_factor_per_cm3": {"300 K": 1e+20, "600 K": 5e+20, "900 K": 7e+20}, "seebeck_coefficient_at_that_power_factor_microvolt_per_K": {"300 K": -132, "600 K": -134, "900 K": -153}, "gap_of_these_bands_eV": 2.52}, "structure": {"cell": {"a": 4.677, "b": 5.742, "c": 4.869, "beta": 90.12}, "sites": [["Zn", "2e", 0, 0.1873, 0.25], ["Mo", "2f", 0.5, 0.6898, 0.25], ["O", "4g", 0.2444, 0.1233, 0.5942], ["O", "4g", 0.2825, 0.3945, 0.0598]], "relaxed_in": "r²SCAN", "starting_structure": "a calculated one from the Materials Project"}, "ground_state": {"method": "r²SCAN", "program": "dft", "energy_above_hull_meV_per_atom": 0, "magnetic_order": "none"}, "notes_on_the_results": {"notes": ["The bands have a gap of 2.52 eV, against a gap of 2.53 eV without spin–orbit coupling.", "Within 0.3 eV of their bottom, the conduction bands have minima at the zone-boundary point k = (0, 0.5, 0) (one valley). Here k is in the reciprocal axes of the conventional cell. Valleys with a barrier of under 15 meV between them count as one."], "on_the_method": {"known_error": "In our only tests with gaps over 1 eV in r²SCAN, on three oxides and TiCoSb, whose gaps reach 2.2 eV, it fell short of all 14 measured coefficients, typically by a third."}}, "run_times": {"this_property": ["r²SCAN+SOC single point with band energies, 3 runs (12 atoms, 72 k-points): from 10 s (bands at 14 k-points) to 43 s (bands at 295 k-points) on 16 vCPUs (AMD EPYC), summing to 70 s.", "BoltzTraP2, band interpolation and Boltzmann transport (12 atoms, 14 bands, 366 irreducible k-points): 10 s on 4 vCPUs (AMD EPYC).", "BoltzTraP2, band interpolation and search for valleys (12 atoms, 14 bands, 366 irreducible k-points): 6 s on 4 vCPUs (AMD EPYC).", "Together these used 20 vCPU-minutes."]}}